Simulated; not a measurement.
{"formula": "CsY(BH4)4", "space_group": "I4_1/a", "property": "electric field gradients and quadrupole couplings", "method": {"name": "r²SCAN", "program": "dft", "known_error": "In our tests on 74 crystals, 83 quadrupole couplings of various elements lay typically 10% from the measured ones, and within 25% four times in five, though small ones can be far off."}, "notes": ["The gradients are for atoms at rest. Vzz is the tensor's principal value of largest size. A coupling is the size of eQVzz/h, for the isotope's tabulated quadrupole moment Q (Stone, IAEA, INDC(NDS)-0833, 2021). A site's number counts its element's sites in the structure's order.", "Our tests had no ²H.", "The remaining notes are on the crystal's structure and ground state.", "The gap in r²SCAN is typically 20 to 30% too narrow, by our tests."], "values": {"sites": {"Cs": {"Vzz_1e21_V_per_m2": -2.77, "asymmetry": 0.0, "isotope": "133Cs", "quadrupole_coupling_size_MHz": 0.23, "highest_NQR_line_MHz": 0.049}, "Y": {"Vzz_1e21_V_per_m2": 2.12, "asymmetry": 0.0}, "B": {"Vzz_1e21_V_per_m2": -0.73, "asymmetry": 0.19, "Vzz_axis": "towards a neighbouring H", "isotope": "11B", "quadrupole_coupling_size_MHz": 0.717, "highest_NQR_line_MHz": 0.36}, "H1": {"Vzz_1e21_V_per_m2": 1.63, "asymmetry": 0.2, "isotope": "2H", "quadrupole_coupling_size_MHz": 0.113, "highest_NQR_line_MHz": 0.09}, "H2": {"Vzz_1e21_V_per_m2": 1.61, "asymmetry": 0.21, "isotope": "2H", "quadrupole_coupling_size_MHz": 0.111, "highest_NQR_line_MHz": 0.089}, "H3": {"Vzz_1e21_V_per_m2": 2.0, "asymmetry": 0.05, "isotope": "2H", "quadrupole_coupling_size_MHz": 0.138, "highest_NQR_line_MHz": 0.105}, "H4": {"Vzz_1e21_V_per_m2": 1.62, "asymmetry": 0.21, "isotope": "2H", "quadrupole_coupling_size_MHz": 0.112, "highest_NQR_line_MHz": 0.09}}}, "structure": {"origin_choice": 2, "cell": {"a": 7.576, "c": 18.629}, "sites": [["Cs", "4a", 0, 0.25, 0.125], ["Y", "4b", 0, 0.25, 0.625], ["B", "16f", 0.1124, -0.0022, 0.6962], ["H", "16f", 0.0435, 0.4712, 0.7099], ["H", "16f", 0.1203, 0.4681, 0.369], ["H", "16f", 0.1271, 0.0801, 0.9805], ["H", "16f", 0.1151, 0.446, 0.543]], "relaxed_in": "r²SCAN", "starting_structure": "a calculated one from the Materials Project"}, "ground_state": {"method": "r²SCAN", "program": "dft", "energy_above_hull_meV_per_atom": 0, "magnetic_order": "none"}, "notes_on_the_results": {"notes": ["By Löwdin's projections, B's p orbital along the axis of Vzz holds 1.03 electrons, and the two across it 0.86 each on average. These counts move charge from anions to cations, so they compare only between sites with like neighbours, and to about 0.03 electron. In our tests an imbalance of under 0.2 electron followed the gradient poorly."]}, "run_times": {"this_property": ["r²SCAN single point with electric field gradients (44 atoms, 75 k-points): 7 s on 16 vCPUs (AMD EPYC).", "r²SCAN single point (44 atoms, 75 k-points): 8 s on 16 vCPUs (AMD EPYC).", "Together these used 4.0 vCPU-minutes."]}}